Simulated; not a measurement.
{"subject": "InAs with P on 6.25% of the As sites (1.1×10²¹ cm⁻³)", "series": ["Dopants on 6.25% of the As sites of InAs (1.1×10²¹ cm⁻³)", "P on As in InAs"], "host": {"name": "InAs", "space_group": "F-43m", "conventional_vectors_ang": {"a": [6.082, 0.0, 0.0], "b": [0.0, 6.082, 0.0], "c": [0.0, 0.0, 6.082]}, "about": "Its lattice was relaxed beforehand in our DFT code, with r²SCAN+rVV10.", "conduction_edge_at": "Γ", "valence_edge_at": "Γ"}, "cell": {"about": "One neutral dopant in a periodic cell with the undoped lattice, so the dopants form an ordered array, all of them substitutional, with no pairs, clusters or compensating defects. It doesn't show whether so much can be dissolved, or how much of it would be active in a real sample. In particular, one neutral dopant can't form a negative DX centre by taking another's electron.", "formula": "In16As15P", "nearest_dopants_apart_ang": 10.5, "vectors_ang": [[-6.082, 6.082, 6.082], [6.082, -6.082, 6.082], [6.082, 6.082, -6.082]]}, "structure": {"method": "r²SCAN in VASP 6.6.1 (our patched build), on a k-mesh of 3×3×3, through Γ, with our own optimiser. PBEsol first relaxed 6 starts with no symmetry in a cell of 64 atoms: the dopant on its site, with its neighbours moved out or in, with a bond broken in either of two ways, and shaken. r²SCAN then relaxed the lowest few there, each with the symmetry that it nearly had, and the best once more with no symmetry and a bond stretched. The lowest, and up to three others that might be lower at this concentration, were then relaxed in this cell. A form with less symmetry is taken only if it's lower by about 0.03 eV. In r²SCAN, a dopant whose valence differs from the replaced atom's began with a moment, and unless one is given lost it, or was lower without it. A hybrid's own relaxation, which wasn't run, might trap a carrier that this leaves free.", "site": "As site, beside 4 In", "point_group": "-43m", "keeps_the_site's_symmetry": true, "dopant's_move_ang": 0.0, "bonds_ang": ["In 2.574", "In 2.574", "In 2.574", "In 2.574"], "the_replaced_atom's_bonds_ang": ["In 2.634", "In 2.634", "In 2.634", "In 2.634"], "atoms_near_the_dopant_ang": ["P 0.000 0.000 0.000", "In -1.486 1.486 1.486", "In -1.486 -1.486 -1.486", "In 1.486 -1.486 1.486", "In 1.486 1.486 -1.486"]}, "lattice_strain": {"method": "r²SCAN in VASP 6.6.1 (our patched build): the doped cell's stress, less the undoped cell's and corrected for the plane waves' cutoff and the forces left on its atoms, over the host's stiffness. This is the strain that would free the cell, to first order, averaged over the dopant's orientations. It includes the free carriers' own effect. The bands below are at the undoped lattice, and the gap's further change is the undoped host's under this strain, in r²SCAN.", "known_error": "Against measured lattices, for 17 dopants in Si, Ge, diamond, GaAs, GaSb and two oxides, the median error in the strain over the dopants' density was 0.25 Å³, or 9%, with every sign right, which passed our check. In those oxides, Nb's in SrTiO₃ was 1% too large, and Sn's in In₂O₃ 37% too small. It has no layered host.", "mean_linear_strain_percent": -0.208, "linear_strain_over_the_dopants'_density_ang3": -1.87, "gap's_further_change_eV": 0.034}, "bands": {"method": "Each method is a self-consistent run in VASP 6.6.1 (our patched build) on the structure above, with a Gaussian smearing of 0.08 eV and no spin–orbit coupling. Our own script unfolds its orbitals by projecting them on the host's Bloch states. A doped cell's band edge is where most of the weight of the host's edge state has gone, so the dopant's own states may lie in the gap beyond it. Where the dopant splits degenerate states, an edge or valley is the mean of those that fold onto one k-point of the cell. Changes are from the same cell with no dopant, and an edge's own shift is against the mean potential at the cores of the host's atoms beyond the dopant's neighbours. A share on an atom is that of the weight within all the atoms' spheres. Carriers count as free where over half of their orbital (or 35%, if that gives a whole number of them) lies on the host's few states nearest the edge, or nearly all on its nearest dozen, and the edge itself holds some. Two filled orbitals that share one such state evenly count as one. The plane waves reach 330 eV, with the PAW files As_GW, In_d_GW and P_GW. The array folds host states near the conduction edge onto each other, and the dopant's self-consistent potential mixes them. The scattering potential is the root-mean-square matrix element between those that first become nearly level, about 1.19 eV from the edge and 1.03 Å⁻¹ apart, times the cell's volume. Where a second band is nearly level at the same wavevector, the mean includes the element with it too, which may be zero by symmetry. In the Born approximation the rate of scattering between them goes as its square. It isn't a mobility, and says nothing of scattering between other states. It's left out where the dopant mixes them strongly with further levels.", "known_error": "For 11 isovalent dopants in tetrahedral hosts and In₂O₃, HSE06's change of gap, with the lattice free, always had the measured sign, and a median error of 0.02 eV, or 18% (15 to 34% in the meta-GGAs). It missed our check on the differences between one host's dopants. In our tests on F in ZnO and Al in Si, a cutoff of 620 eV with finer grids moved the meta-GGAs' change of gap, Fermi level and mass by at most 1%. For Al in 54 atoms of Si, a finer k-mesh moved HSE06's by 3%, 1% and under 1%. The array's shape matters. For 147 dopants in two shapes of cell, scaled to one concentration, r²SCAN's change of gap differed by a median of 0.012 eV (28% of it), and for one in ten by over 0.04 eV, or more than its own size. ", "HSE06, a screened hybrid": {"k_mesh": "2×2×2, shifted off Γ", "spin": "It was run without spin.", "outcome": "It gives no free carriers.", "undoped_gap_eV": 0.377, "gap_change_eV": 0.022, "conduction_edge": {"shift_eV": -0.001, "weight_kept_percent": 100, "on_the_dopant_percent": 3.1}, "valence_edge": {"shift_eV": -0.023, "weight_kept_percent": 100, "on_the_dopant_percent": 3.9}, "gap_between_the_cell's_filled_and_empty_bands_at_the_k_points_run_eV": 0.399, "conduction_band_at_the_level_that_one_electron_for_each_dopant_would_reach": {"slope_over_the_undoped_band's": 1.0, "at_each_pair_of_k_points": [0.99, 1.0, 1.0, 1.0], "with_only_the_seven_nearest_put_down_to_the_array": 1.0, "with_the_array's_own_slowing": 0.99, "weight_kept_percent": 100, "on_the_dopant_percent": 3.3, "mostly_in_its_shell": "s", "on_the_replaced_atom_when_undoped_percent": 3.0}, "scattering_potential_for_electrons_eV_ang3": 2.0}, "r²SCAN, a meta-GGA": {"k_mesh": "6×6×6, shifted off Γ", "spin": "It was run without spin.", "outcome": "It gives no free carriers.", "gap_change_eV": 0.021, "conduction_edge": {"shift_eV": -0.001, "weight_kept_percent": 100, "on_the_dopant_percent": 2.9}, "valence_edge": {"shift_eV": -0.022, "weight_kept_percent": 100, "on_the_dopant_percent": 4.0}, "conduction_band_at_the_level_that_one_electron_for_each_dopant_would_reach": {"slope_over_the_undoped_band's": 1.0, "at_each_pair_of_k_points": [0.99, 1.0, 1.0, 1.0], "with_only_the_seven_nearest_put_down_to_the_array": 0.99, "with_the_array's_own_slowing": 0.99, "weight_kept_percent": 100, "on_the_dopant_percent": 3.2, "mostly_in_its_shell": "p", "on_the_replaced_atom_when_undoped_percent": 2.8}, "scattering_potential_for_electrons_eV_ang3": 2.0}, "TASK, a meta-GGA made for band gaps": {"k_mesh": "6×6×6, shifted off Γ", "spin": "It was run without spin.", "outcome": "It gives no free carriers.", "gap_change_eV": 0.03, "conduction_edge": {"shift_eV": 0.006, "weight_kept_percent": 100, "on_the_dopant_percent": 3.3}, "valence_edge": {"shift_eV": -0.024, "weight_kept_percent": 100, "on_the_dopant_percent": 3.9}, "conduction_band_at_the_level_that_one_electron_for_each_dopant_would_reach": {"slope_over_the_undoped_band's": 0.99, "at_each_pair_of_k_points": [0.99, 0.99, 0.99, 0.99], "with_only_the_seven_nearest_put_down_to_the_array": 0.99, "with_the_array's_own_slowing": 0.99, "weight_kept_percent": 100, "on_the_dopant_percent": 3.6, "mostly_in_its_shell": "p", "on_the_replaced_atom_when_undoped_percent": 3.1}, "scattering_potential_for_electrons_eV_ang3": 6.0}, "LAK, a meta-GGA made for gaps and bonding": {"k_mesh": "6×6×6, shifted off Γ", "spin": "It was run without spin.", "outcome": "It gives no free carriers.", "gap_change_eV": 0.02, "conduction_edge": {"shift_eV": -0.003, "weight_kept_percent": 100, "on_the_dopant_percent": 3.0}, "valence_edge": {"shift_eV": -0.023, "weight_kept_percent": 99, "on_the_dopant_percent": 3.9}, "gap_between_the_cell's_filled_and_empty_bands_at_the_k_points_run_eV": 0.609, "conduction_band_at_the_level_that_one_electron_for_each_dopant_would_reach": {"slope_over_the_undoped_band's": 0.99, "at_each_pair_of_k_points": [0.99, 1.0, 1.0, 1.0], "with_only_the_seven_nearest_put_down_to_the_array": 0.99, "with_the_array's_own_slowing": 0.99, "weight_kept_percent": 100, "on_the_dopant_percent": 3.3, "mostly_in_its_shell": "s", "on_the_replaced_atom_when_undoped_percent": 2.9}}}, "run_times": ["PBEsol relaxation of a doped cell in VASP, 6 runs (64 atoms): 285 to 899 s each on 8 vCPUs (AMD EPYC).", "r²SCAN relaxation of a doped cell in VASP (64 atoms): 785 s on 16 vCPUs (AMD EPYC).", "r²SCAN relaxation of a doped cell in VASP (64 atoms): 1,490 s on 32 vCPUs (AMD EPYC).", "r²SCAN relaxation of a doped cell in VASP (32 atoms): 426 s on 8 vCPUs (AMD EPYC).", "r²SCAN stress of the doped cell in VASP (32 atoms): 596 s on 16 vCPUs (AMD EPYC).", "r²SCAN stress of the undoped cell in VASP (32 atoms): 982 s on 16 vCPUs (AMD EPYC).", "r²SCAN bands of the doped cell in VASP (32 atoms): 561 s on 16 vCPUs (Intel Xeon).", "r²SCAN bands of the undoped cell in VASP (32 atoms): 866 s on 16 vCPUs (AMD EPYC).", "TASK bands of the doped cell in VASP (32 atoms): 779 s on 16 vCPUs (AMD EPYC).", "TASK bands of the undoped cell in VASP (32 atoms): 828 s on 16 vCPUs (AMD EPYC).", "LAK bands of the doped cell in VASP (32 atoms): 803 s on 16 vCPUs (AMD EPYC).", "LAK bands of the undoped cell in VASP (32 atoms): 733 s on 16 vCPUs (AMD EPYC).", "HSE06 bands of the doped cell in VASP (32 atoms): 1,486 s on 32 vCPUs (AMD EPYC).", "HSE06 bands of the undoped cell in VASP (32 atoms): 1,824 s on 32 vCPUs (AMD EPYC)."]}